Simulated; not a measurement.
{"formula": "ScTi2N3", "space_group": "Immm", "property": "phonon spectrum", "method": {"name": "harmonic phonons by finite displacements in r²SCAN", "program": "The DFT code for the forces and phonopy 4.13 for the interpolation, with our own scripts for the force constants and sums", "known_error": "In our tests on crystals that r²SCAN makes metals without moments, the entropy at 298 K was typically 2% from the measured one and at worst 13% too low (13 crystals), the highest optical frequency at Γ, without any longitudinal shift, typically 4% and at worst 14% (14), and the zone's boundary wasn't tested."}, "notes": ["The force constants are from frozen waves at 12 distinct wavevectors, on a superlattice that is at least 10 Å across.", "The electrons are smeared by 0.15 eV, which weakens any anomaly that comes from the Fermi surface.", "The sums over the modes are given whether or not the crystal survives to each temperature, and leave out anharmonicity, thermal expansion and the electrons' part.", "The k-points can move a metal's low modes far: in our tests a denser mesh raised one by half in one metal, and made a large imaginary one real in another.", "An instability that the Fermi surface causes between the calculated wavevectors could be missed, as could a weak one to a uniform strain.", "The Debye temperature is that of a Debye spectrum with the same mean frequency, and can lie far from the usual one, which rests on the sound waves.", "The dispersion's lines are in the reciprocal axes of the conventional cell, and run from Γ up to the wave that doubles the primitive cell. A point with * is interpolated, which is least sure for the lowest branches, and can make a real mode imaginary.", "Wavevectors q are in the reciprocal axes of the conventional cell."], "structure": {"cell": {"a": 3.044, "b": 4.321, "c": 9.139}, "sites": [["Sc", "2a", 0, 0, 0], ["Ti", "4i", 0, 0, 0.3344], ["N", "2d", 0.5, 0, 0.5], ["N", "4j", 0.5, 0, 0.1728]], "relaxed_in": "r²SCAN", "starting_structure": "a calculated one from the Alexandria database"}, "values": {"has_imaginary_modes": false, "highest_frequency_cm-1": 654, "optical_frequencies_at_gamma_cm-1": [216, 265, 269, 301, 330, 345, 449, 488, 490, 497, 540, 540, 573, 588, 608], "frequencies_at_zone_boundary_cm-1": {"q = (0, 0, 1)": [152, 184, 187, 210, 277, 280, 282, 308, 323, 430, 475, 490, 502, 529, 532, 551, 582, 605], "q = (1/2, 1/2, 0)": [157, 162, 212, 250, 271, 303, 305, 366, 402, 477, 481, 495, 527, 544, 549, 566, 572, 646], "q = (0, 1/2, 1/2)": [159, 184, 202, 218, 229, 231, 276, 338, 398, 469, 481, 485, 504, 523, 530, 540, 575, 654], "q = (1/2, 0, 1/2)": [210, 210, 260, 269, 272, 289, 302, 326, 374, 452, 466, 479, 502, 545, 552, 566, 591, 599]}, "dispersion_cm-1": {"(ζ, 0, 0)": {"ζ = 0": [0, 0, 0, 216, 265, 269, 301, 330, 345, 449, 488, 490, 497, 540, 540, 573, 588, 608], "ζ = 1/4*": [140, 158, 214, 225, 259, 282, 320, 331, 334, 454, 475, 487, 506, 545, 547, 564, 576, 608], "ζ = 1/2": [189, 258, 259, 270, 270, 288, 295, 324, 373, 457, 464, 484, 503, 548, 552, 569, 588, 599], "ζ = 3/4*": [205, 228, 233, 245, 254, 262, 291, 322, 339, 449, 465, 480, 499, 539, 543, 547, 572, 603], "ζ = 1": [152, 184, 187, 210, 277, 280, 282, 308, 323, 430, 475, 490, 502, 529, 532, 551, 582, 605]}, "(0, ζ, 0)": {"ζ = 0": [0, 0, 0, 216, 265, 269, 301, 330, 345, 449, 488, 490, 497, 540, 540, 573, 588, 608], "ζ = 1/4*": [105, 111, 166, 217, 222, 262, 274, 352, 360, 459, 480, 486, 500, 534, 535, 569, 571, 632], "ζ = 1/2": [148, 191, 204, 208, 215, 238, 266, 359, 379, 468, 480, 487, 496, 526, 527, 559, 564, 645], "ζ = 3/4*": [173, 176, 176, 202, 264, 264, 289, 339, 349, 441, 476, 491, 500, 527, 528, 552, 570, 625], "ζ = 1": [152, 184, 187, 210, 277, 280, 282, 308, 323, 430, 475, 490, 502, 529, 532, 551, 582, 605]}, "(0, 0, ζ)": {"ζ = 0": [0, 0, 0, 216, 265, 269, 301, 330, 345, 449, 488, 490, 497, 540, 540, 573, 588, 608], "ζ = 1/4*": [54, 57, 94, 206, 263, 275, 301, 329, 346, 446, 487, 488, 497, 537, 540, 563, 594, 607], "ζ = 1/2": [105, 106, 173, 192, 253, 280, 297, 326, 343, 439, 482, 489, 499, 533, 537, 553, 595, 606], "ζ = 3/4*": [138, 154, 187, 233, 236, 282, 288, 324, 329, 432, 477, 490, 501, 530, 534, 551, 587, 605], "ζ = 1": [152, 184, 187, 210, 277, 280, 282, 308, 323, 430, 475, 490, 502, 529, 532, 551, 582, 605]}}, "density_of_states": {"bin_width_cm-1": 40, "percent_of_modes": [0, 0, 1, 2, 7, 11, 11, 6, 8, 4, 0, 10, 12, 15, 8, 4, 1]}, "mean_frequency_cm-1": 394, "mean_frequency_by_element_cm-1": {"Sc": 312, "Ti": 250, "N": 518}, "debye_temperature_of_the_mean_frequency_K": 757, "widest_gap_cm-1": 28, "branch_groups": [{"branches": 9, "range_cm-1": [0, 402], "kinetic_energy_percent": {"Ti": 65, "Sc": 31}}, {"branches": 9, "range_cm-1": [430, 654], "kinetic_energy_percent": {"N": 96}}], "zero_point_energy_meV_per_atom": 73.3, "vibrational_free_energy_meV_per_atom": {"50 K": 73, "100 K": 73, "200 K": 68, "298 K": 56, "600 K": -15, "1000 K": -164}, "vibrational_entropy_J_per_K_mol_atoms": {"50 K": 0.2, "100 K": 2.0, "200 K": 8.3, "298 K": 14.8, "600 K": 29.5, "1000 K": 41.6}, "isochoric_heat_capacity_J_per_K_mol_atoms": {"50 K": 0.9, "100 K": 5.1, "200 K": 13.6, "298 K": 18.3, "600 K": 23.0, "1000 K": 24.2}, "isochoric_specific_heat_at_298_K_J_per_g_K": 0.602, "mean_on_site_force_constant_N_per_m": {"Sc": 281, "Ti": 191, "N": 226}, "rms_displacement_along_one_axis_at_298_K_Å": {"Sc": 0.051, "Ti": 0.058, "N": 0.058}, "rms_displacement_along_one_axis_at_0_K_Å": {"Sc": 0.037, "Ti": 0.039, "N": 0.049}, "rms_displacement_by_axis_at_298_K_Å": {"Sc": {"a": 0.051, "b": 0.049, "c": 0.054}, "Ti": {"a": 0.058, "b": 0.062, "c": 0.055}, "N": {"a": 0.058, "b": 0.058, "c": 0.058}}}, "ground_state": {"method": "r²SCAN", "program": "dft", "energy_above_hull_meV_per_atom": 18, "magnetic_order": "none"}, "notes_on_the_results": {"notes": ["The zone's boundary is listed only where a wave doubles the cell. The softest mode there has 94% of its kinetic energy on Ti, and moves the atoms mostly along a. Ti moves furthest."]}, "run_times": {"this_property": ["r²SCAN single point (6 atoms, 1,536 k-points): 15 s on 4 vCPUs (AMD EPYC).", "r²SCAN single point, 62 runs: from 14 s (6 atoms, 1,536 k-points) to 4.0 min (24 atoms, 384 k-points) on 16 vCPUs, summing to 55 min.", "phonopy, phonon spectrum and thermal properties from given force constants (6 atoms): 2 s on 4 vCPUs (AMD EPYC).", "phonopy, phonon density of states from given force constants (6 atoms): 2 s on 4 vCPUs (AMD EPYC).", "phonopy, phonon dispersion from given force constants (6 atoms): 1 s on 4 vCPUs (AMD EPYC).", "Together these used 15 vCPU-hours."]}}